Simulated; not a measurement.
{"formula": "Ti6CrCo5", "space_group": "Cmmm", "property": "magnetic moments under pressure", "method": {"name": "r²SCAN, from cells of slightly less and more volume with the shape and atoms relaxed, at 0 K", "program": "dft", "known_error": "In our tests of r²SCAN on three strongly magnetic metals, the net moment's fall with pressure was within 12% of the measured one in two of them, but three times too small in YFe₂, and in 29 crystals whose d ln m/d ln V was 1 or more, another meta-GGA found no magnetic order in half, and typically differed by a factor of two in the rest."}, "notes": ["The remaining notes are on the crystal's structure and ground state.", "r²SCAN puts the magnetic metals Cr, Fe and Co too low in energy beside many of their compounds, so one that has been made can seem unstable, most of all where that element is among its competing phases.", "r²SCAN can give a metal moments that are too large, or that the real one lacks, and can choose the wrong order."], "values": {"log_moment_slope_with_log_volume": 2.98, "hydrostatic_bulk_modulus_GPa": 161}, "structure": {"cell": {"a": 4.228, "b": 12.655, "c": 5.965}, "sites": [["Ti", "4k", 0, 0, 0.2475], ["Ti", "8n", 0, 0.3348, 0.2488], ["Cr", "2b", 0.5, 0, 0], ["Co", "2c", 0.5, 0, 0.5], ["Co", "4i", 0, 0.1678, 0], ["Co", "4j", 0, 0.1674, 0.5]], "relaxed_in": "r²SCAN", "starting_structure": "a calculated one from the Alexandria database"}, "ground_state": {"method": "r²SCAN", "program": "dft", "energy_above_hull_meV_per_atom": 20, "magnetic_order": "ferromagnetic"}, "notes_on_the_results": {"notes": ["With 2% less and more volume (steps of 0.02 in ln V), and the shape and atoms relaxed, in the same magnetic order, the pressure changes by +3.35 and −3.07 GPa, which is a bulk modulus of 161 GPa. Each 1% of volume changes a by 0.34%, b by 0.33% and c by 0.33%.", "The integral of the spin density's size, which is 0.83 μB per atom, changes by −5.81% when squeezed and by +6.10% when stretched, so d ln m/d ln V is 2.98. The net moment changes by +0.007 and −0.007 μB per formula unit."]}, "run_times": {"this_property": ["r²SCAN relaxation in a fixed cell, 6 runs (12 atoms, 540 k-points, spin-polarised): from 31 s (1 step) to 95 s (3 steps) on 16 vCPUs, summing to 6.1 min."]}}